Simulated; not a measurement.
{"formula": "Zr3Ag2In4", "space_group": "C2/m", "property": "Bader charges", "method": {"name": "r²SCAN, with Bader's analysis of the density", "program": "our DFT code", "known_error": "In our tests on over 100 crystals, our DFT code's and VASP's mean charges of an element differed by 0.01 e in the median, and by about 0.3 e at most, in perchlorates, where our DFT code's match a calculation with all the electrons."}, "notes": ["Sites are numbered by element in the order of the structure's list, and are given only where an element's atoms differ by 0.05 e or more.", "A Bader charge is not an oxidation state: in a salt it's usually smaller, and in an alloy it also counts how the atoms share the space.", "Our own script averages the atoms' charges, and gives any maximum of the density on a bond between two like atoms of a non-metal or metalloid to those atoms.", "Electrons between the atoms, as in an electride, count as an atom's unless the density has a maximum there."], "structure": {"cell": {"a": 10.476, "b": 4.756, "c": 8.839, "beta": 120.48}, "sites": [["Zr", "2a", 0, 0, 0], ["Zr", "4i", 0.3355, 0, 0.3318], ["Ag", "4i", 0.3922, 0, 0.7217], ["In", "4i", 0.0663, 0, 0.3942], ["In", "4i", 0.287, 0, 0.9444]], "relaxed_in": "r²SCAN", "starting_structure": "a calculated one from the Alexandria database"}, "values": {"mean_charges_e": {"Zr": 1.15, "Ag": -0.81, "In": -0.46}, "charges_of_unlike_sites_e": {"In1": -0.43, "In2": -0.49}, "mean_basin_volumes_Å3": {"Zr": 17.8, "Ag": 21.7, "In": 23.3}}, "ground_state": {"method": "r²SCAN", "program": "our DFT code", "energy_above_hull_meV_per_atom": 63, "magnetic_order": "none"}, "run_times": {"this_property": ["Our DFT code, r²SCAN single point with Bader charges (9 atoms, 480 k-points): 15 s on 16 vCPUs (AMD EPYC)."]}}